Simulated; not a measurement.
{"formula": "SnB4S7", "space_group": "Pmn2_1", "property": "Bader charges", "method": {"name": "r²SCAN, with Bader's analysis of the density", "program": "our DFT code", "known_error": "In our tests on over 100 crystals, our DFT code's and VASP's mean charges of an element differed by 0.01 e in the median, and by about 0.3 e at most, in perchlorates, where our DFT code's match a calculation with all the electrons."}, "notes": ["Sites are numbered by element in the order of the structure's list, and are given only where an element's atoms differ by 0.05 e or more.", "A Bader charge is not an oxidation state: in a salt it's usually smaller, and in an alloy it also counts how the atoms share the space.", "Our own script averages the atoms' charges, and gives any maximum of the density on a bond between two like atoms of a non-metal or metalloid to those atoms.", "The values leave out spin–orbit coupling.", "The remaining notes are on the crystal's structure and ground state.", "The gap in r²SCAN is typically 20 to 30% too narrow, by our tests."], "values": {"mean_charges_e": {"Sn": 1.12, "B": 1.61, "S": -1.08}, "charges_of_unlike_sites_e": {"S1": -1.0, "S2": -1.1, "S3": -1.1, "S4": -1.07}, "mean_basin_volumes_Å3": {"Sn": 23.5, "B": 3.8, "S": 22.4}}, "structure": {"cell": {"a": 13.356, "b": 5.501, "c": 5.325}, "sites": [["Sn", "2a", 0, 0.1235, 0], ["B", "4b", 0.1255, 0.6625, 0.2737], ["B", "4b", 0.2485, 0.1706, 0.2945], ["S", "2a", 0, 0.811, 0.389], ["S", "4b", 0.1277, 0.3321, 0.3819], ["S", "4b", 0.1281, 0.7093, 0.9174], ["S", "4b", 0.2388, 0.8371, 0.4178]], "relaxed_in": "r²SCAN", "starting_structure": "a calculated one from the Alexandria database"}, "ground_state": {"method": "r²SCAN", "program": "our DFT code", "energy_above_hull_meV_per_atom": 10, "magnetic_order": "none"}, "run_times": {"this_property": ["Our DFT code, r²SCAN single point with Bader charges (24 atoms, 100 k-points): 13 s on 16 vCPUs (AMD EPYC)."]}}